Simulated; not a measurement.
{"formula": "W5Rh6Pt", "space_group": "Immm", "property": "electric field gradients and quadrupole couplings", "method": {"name": "r²SCAN", "program": "dft", "known_error": "These runs use's own PAW data, which differ from the ground state's."}, "notes": ["The gradients are for atoms at rest. Vzz is the tensor's principal value of largest size. A site's number counts its element's sites in the structure's order.", "Spin–orbit coupling is left out, which can move the gradients at and beside W and Pt. In our tests it moved some heavy elements' by next to nothing, and Bi's in Bi₂Se₃ by over half."], "caution": "Some of these results are doubtful; see the notes after them.", "structure": {"cell": {"a": 3.871, "b": 7.785, "c": 11.623}, "sites": [["W", "2a", 0, 0, 0], ["W", "4i", 0, 0, 0.3304], ["W", "4j", 0.5, 0, 0.1655], ["Rh", "4h", 0, 0.2552, 0.5], ["Rh", "8l", 0, 0.2499, 0.1679], ["Pt", "2d", 0.5, 0, 0.5]], "relaxed_in": "r²SCAN", "starting_structure": "a calculated one from the Alexandria database"}, "values": {"sites": {"W1": {"Vzz_1e21_V_per_m2": -5.57, "asymmetry": 0.3}, "W2": {"Vzz_1e21_V_per_m2": 8.04, "asymmetry": 0.29}, "W3": {"Vzz_1e21_V_per_m2": -3.89, "asymmetry": 0.81}, "Rh1": {"Vzz_1e21_V_per_m2": 2.17, "asymmetry": 0.68}, "Rh2": {"Vzz_1e21_V_per_m2": -0.97, "asymmetry": 0.13}, "Pt": {"Vzz_1e21_V_per_m2": 2.91, "asymmetry": 0.93, "Vzz_axis": "along c"}}}, "ground_state": {"method": "r²SCAN", "program": "dft", "energy_above_hull_meV_per_atom": 66, "magnetic_order": "none"}, "notes_on_the_results": {"notes": ["At Pt, a coarser mesh of k-points changes the gradient by 5%.", "By Löwdin's projections in the DFT code, Pt's d orbitals hold 8.86 electrons, and dxy + dx²−y² − (dxz + dyz)/2 − dz² is +0.05, with z along the axis of Vzz. These counts move charge from anions to cations, so they compare only between sites with like neighbours, and to about 0.03 electron. A positive imbalance makes Vzz more positive, but uneven p orbitals, which aren't counted, often outweigh it.", "The gradient at Pt is what is left of large parts that cancel.", "At W1, W2, W3, Rh1 and Rh2, a coarser mesh of k-points may change the gradient by up to a quarter, or by 0.04 × 10²¹ V/m² where it is small.", "We haven't compared a gradient at W1, W2, W3 and Pt with measurement, so the known error doesn't cover it.", "Where the asymmetry is near 1, Vzz's sign and axis say little."]}, "run_times": {"this_property": ["r²SCAN single point with electric field gradients (12 atoms, 1,080 k-points): 3.3 min on 4 vCPUs (Intel Xeon).", "r²SCAN single point with electric field gradients on a coarser k-mesh as a check (12 atoms, 540 k-points): 88 s on 4 vCPUs (Intel Xeon).", "r²SCAN single point (12 atoms, 540 k-points): 16 s on 16 vCPUs (Intel Xeon).", "Together these used 23 vCPU-minutes."]}}